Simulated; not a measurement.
{"formula": "SrMgAu11", "space_group": "C2/m", "property": "orbital make-up of the electronic states", "method": {"name": "r²SCAN, with Löwdin's projections of the states", "program": "our DFT code", "known_error": "In our tests on 61 crystals, our DFT code and VASP agreed within 0.05 eV on a centre and 1 point on a share nine times in ten, but another choice of orbitals often changes a share by 10 to 60% of itself, and typically moves a centre by 0.1 eV, or by 0.3 for an early metal's d and 0.7 for a metal's p."}, "notes": ["Our DFT code projects the states on free atoms' orbitals, made orthogonal by Löwdin's method, and our own script averages over energy, so counts and shares are approximate.", "A shell's centre is the mean energy of the middle 80% of its filled states, over all its element's atoms, and its marks are the means around their 10% and 90% points. Its count includes its share of the bonds, so a formally empty shell has one too.", "Energies are from the Fermi level, and states are counted down to −12 eV. A shell may have gaps between its marks, so its centre is a mean and needn't be a level. Weight in a distant band can pull a mark far out, and the centre too.", "Densities of states are of both spins, and are converged to about 5%, except beside narrow peaks and in dips. Those at the Fermi level are averaged over about 0.1 eV, so beside a steep edge they take in its tail.", "The empty d shell of Sr is projected on for the shares, and not for the counts.", "The d shell of Sr is wide enough to take in part of the neighbours' states, so its weight at the Fermi level can be too high.", "These states are calculated without spin–orbit coupling, which would split Au 5d."], "caution": "Some of these results are doubtful; see the notes after them.", "values": {"filled_shells": {"Au 5d": {"electrons_per_atom": 9.8, "centre_eV": -4.36, "lower_mark_eV": -6.2, "upper_mark_eV": -2.6}}, "states_at_the_fermi_level_per_eV_per_atom": 0.24, "mean_states_per_eV_per_atom_in_ranges_from_the_fermi_level": {"−1.5 to 0 eV": 0.28, "−0.3 to 0 eV": 0.24, "0 to 0.3 eV": 0.25, "0 to 1.5 eV": 0.3}, "shares_at_the_fermi_level_percent": {"Au 5d": 23, "Sr 4d": 9, "the rest": 68}, "states_at_the_fermi_level_per_eV_per_atom_of_its_element": {"Sr 4d": 0.28, "Au 5d": 0.064}}, "structure": {"cell": {"a": 5.595, "b": 13.181, "c": 7.357, "beta": 112.51}, "sites": [["Sr", "2a", 0, 0, 0], ["Mg", "2c", 0, 0, 0.5], ["Au", "2d", 0, 0.5, 0.5], ["Au", "4e", 0.25, 0.25, 0], ["Au", "8j", 0.1181, 0.3921, 0.2218], ["Au", "8j", 0.1644, 0.1721, 0.3503]], "relaxed_in": "r²SCAN", "starting_structure": "a calculated one from the Alexandria database"}, "ground_state": {"method": "r²SCAN", "program": "our DFT code", "energy_above_hull_meV_per_atom": 34, "magnetic_order": "none"}, "notes_on_the_results": {"notes": ["Within 1.5 eV of the Fermi level the density of states, per eV and atom and averaged over about 0.1 eV, is highest (0.38) at +1.30 eV. Within 1.5 eV of the Fermi level it is lowest (0.22) at −0.35 eV.", "The rest of the states lies in shells that aren't named, such as most elements' outer s, or in no orbital, as between the atoms. At the Fermi level it is so large that the named shells are a poor description. Most metals' empty p shells aren't projected on, so their neighbours' counts and shares take in part of that weight."]}, "run_times": {"this_property": ["Our DFT code, r²SCAN single point with density of states, 2 runs (13 atoms, 384 k-points, 1,960-point k-mesh for the density of states): 80 s to 2.3 min each on 16 vCPUs.", "Of these, the runs added for the analysis of the shells (methods run: r²SCAN) used 36 vCPU-minutes.", "Of these, the runs added for the analysis of the Fermi level (methods run: r²SCAN) used 21 vCPU-minutes.", "A calculation may also rest on runs that weren't added for it."]}}